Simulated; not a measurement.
{"formula": "Ba6Te3SeI2", "space_group": "C2/m", "property": "electric field gradients and quadrupole couplings", "method": {"name": "r²SCAN+rVV10", "program": "dft", "known_error": "In our tests on 74 crystals, 83 quadrupole couplings of various elements lay typically 10% from the measured ones, and within 25% four times in five, though small ones can be far off."}, "notes": ["The gradients are for atoms at rest. Vzz is the tensor's principal value of largest size. A coupling is the size of eQVzz/h, for the isotope's tabulated quadrupole moment Q (Stone, IAEA, INDC(NDS)-0833, 2021). A site's number counts its element's sites in the structure's order.", "Spin–orbit coupling is left out, which can move the gradients at and beside Te and I. In our tests it moved some heavy elements' by next to nothing, and Bi's in Bi₂Se₃ by over half."], "caution": "Some of these results are doubtful; see the notes after them.", "structure": {"cell": {"a": 8.52, "b": 14.724, "c": 8.375, "beta": 109.72}, "sites": [["Ba", "4i", 0.2715, 0, 0.7568], ["Ba", "8j", 0.2413, 0.3425, 0.7522], ["Te", "2a", 0, 0, 0], ["Te", "4g", 0, 0.3265, 0], ["Se", "2d", 0, 0.5, 0.5], ["I", "4h", 0, 0.1653, 0.5]], "relaxed_in": "r²SCAN+rVV10", "starting_structure": "a calculated one from the Alexandria database"}, "values": {"sites": {"Ba1": {"Vzz_1e21_V_per_m2": -3.3, "asymmetry": 0.63, "isotope": "137Ba", "quadrupole_coupling_size_MHz": 18.8, "highest_NQR_line_MHz": 10.0}, "Ba2": {"Vzz_1e21_V_per_m2": -3.65, "asymmetry": 0.57, "isotope": "137Ba", "quadrupole_coupling_size_MHz": 20.8, "highest_NQR_line_MHz": 11.0}, "Te1": {"Vzz_1e21_V_per_m2": 5.15, "asymmetry": 0.47}, "Te2": {"Vzz_1e21_V_per_m2": -3.03, "asymmetry": 0.92}, "Se": {"Vzz_1e21_V_per_m2": -1.68, "asymmetry": 0.23}, "I": {"Vzz_1e21_V_per_m2": -3.46, "asymmetry": 0.01, "Vzz_axis": "at 51° to its shortest bond (to Ba)", "isotope": "127I", "quadrupole_coupling_size_MHz": 57.5, "highest_NQR_line_MHz": 17.3}}}, "ground_state": {"method": "r²SCAN+rVV10", "program": "dft", "energy_above_hull_meV_per_atom": 11, "magnetic_order": "none"}, "notes_on_the_results": {"notes": ["By Löwdin's projections, I's p orbital along the axis of Vzz holds 1.76 electrons, and the two across it 1.75 each on average. These counts move charge from anions to cations, so they compare only between sites with like neighbours, and to about 0.03 electron. In our tests an imbalance of under 0.2 electron followed the gradient poorly.", "At Ba1, Ba2, Te1, Te2 and Se, a coarser mesh of k-points may change the gradient by up to a quarter, or by 0.04 × 10²¹ V/m² where it is small.", "Where the asymmetry is near 1, Vzz's sign and axis say little."]}, "run_times": {"this_property": ["r²SCAN+rVV10 single point with electric field gradients, 2 runs (12 atoms): 20 s (448 k-points) and 37 s (192 k-points) on 16 vCPUs.", "r²SCAN+rVV10 single point (12 atoms, 192 k-points): 36 s on 16 vCPUs (Intel Xeon).", "Together these used 25 vCPU-minutes."]}}